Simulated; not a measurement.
{"material": "amorphous SiO₂/largely crystalline HfO₂ with an oxide layer of 50% Ac and 50% Hg", "family": "dipole layers between amorphous silica and largely crystalline hafnia", "design": {"dopant": "Hg", "codopant": "Ac", "share": 50}, "added_cations_1e14_per_cm2": {"Ac": 3.63, "Hg": 3.63}, "method": "Learned potentials made this structure. NEP89 quenched the two films, and PET-MAD relaxed them, and then, with every mass set to 25 u, melted the middle of the stack at 5000 K, held it at 3200 K for 4.5 ps, cooled it to 1400 K in 9 ps and then to 100 K, and relaxed it. r²SCAN at 500 eV (PAW, Γ point, dipole correction) then relaxed it for up to 12 steps, towards 0.12 eV/Å. Atoms tagged 0 stayed where the potentials put them, and those tagged 2 moved as one body. The undoped stacks' and crystalline oxides' values were calculated beforehand in the DFT code, with the same PAW files. A threshold shift is the vacuum step of a blank, which is the same stack with a layer of HfO₂, less this stack's.", "check_against_measurements": "This method missed its check: for six elements, differences between mean shifts were 0.32 V off, where 0.25 was allowed and predicting no change gives 0.44. That supports a large change's direction, and not its size. The other quantities are unchecked. No measured shift was compared for Ac. No measured shift was compared for Hg.", "limits": "There is no silicon channel, gate metal or fixed charge, and the layer was put at the interface by hand. The potentials have no explicit long-range electrostatics. PET-MAD's energies favour large dipoles more than r²SCAN's do, so it probably exaggerates differences between layers. The slab's free faces can set its gap. The melt's height is fixed by an assumed volume for each oxide, which the added thickness mostly repeats.", "note": "This is one small glass. Its step scatters from glass to glass by 0.6 to 1.2 V, depending on the layer, so only the mean of many is a prediction. A state's shares are as the DFT code divides it among the atoms, and another division would give other shares.", "zero_of_the_shifts": "The blank only adds HfO₂ to HfO₂, which should shift nothing, yet its vacuum step lies 0.26 ± 0.05 V from that of the stack with no layer, for an unknown cause. So the zero of these shifts is unsure by about that much, and those from the blank were mostly more negative than the measured ones.", "left_out_of_the_mean_because": "the gap was under 0.2 eV", "r2SCAN": {"vacuum_step_hafnia_less_silica_eV": -0.723, "slab_gap_eV": 0.038, "highest_filled_state_shares": {"Si": 0.0, "O": 0.92, "Hf": 0.04, "Ac": 0.01, "Hg": 0.03}, "lowest_empty_state_shares": {"Si": 0.0, "O": 0.87, "Hf": 0.03, "Ac": 0.02, "Hg": 0.08}, "threshold_shift_V": -0.803, "largest_force_left_eV_per_angstrom": 0.06, "dopants": {"Ac": {"effective_coordination_number": 6.35, "oxygen_bond_angstrom": 2.549, "share_of_its_oxygens_on_Si": 0.3, "share_of_its_oxygens_on_Hf": 0.83}, "Hg": {"effective_coordination_number": 2.28, "oxygen_bond_angstrom": 2.123, "share_of_its_oxygens_on_Si": 0.6, "share_of_its_oxygens_on_Hf": 0.6}}, "Si_O_Si_bridges": 41, "oxygens_on_one_Si": 13, "O_O_bonds": 0}, "structure_from_the_learned_potentials": {"cell_angstrom": [10.5, 10.5, 30.0], "elements": "Si Si O O Si O Si O Si Si O O O O O O Si O O Si O O Si O O O O O Si O O O O Si O O Si Si O O Si O Si Si O O Si Si O O O O O O Si O O O O O O O Si O O Si O Si Si O O Si O O O Hf Hf O Hf Hf O Hf Hf O O O O O O Hf O O O O O O O O O Hf Hf O O O Hf Hf O O O Hf O O O O Hf O Hf O O Hf Hf O Hf Hf Hf Hf O O O O O Hf O Hf O O O O O Hf O O O Hf O Ac O O O O Ac Ac O Ac Hg O O O Hg Hg Hg O", "tags": "101011110001111000100001101100000001100111100011101010011100011000010001112212221112122122111221222121121112122221211122121121211122221121211122111111111111111111", "positions_angstrom": [[9.773, 4.95, 10.854], [3.743, 7.962, 6.366], [1.62, 6.396, 13.812], [6.683, 7.696, 8.261], [0.183, 5.678, 13.638], [1.248, 7.884, 9.678], [10.313, 9.61, 14.68], [2.734, 5.64, 9.438], [7.82, 4.75, 7.419], [2.595, 2.684, 7.696], [5.491, 1.182, 6.533], [4.081, 2.65, 13.095], [5.114, 1.97, 15.801], [0.9, 9.259, 13.514], [7.188, 7.793, 12.788], [7.615, 5.301, 8.938], [2.109, 6.927, 8.676], [10.08, 1.79, 8.532], [6.246, 6.838, 10.632], [6.416, 6.373, 9.146], [4.412, 10.348, 8.495], [3.906, 3.559, 8.015], [4.159, 0.345, 6.958], [8.816, 9.225, 14.149], [4.578, 7.545, 12.467], [9.396, 4.462, 7.256], [7.487, 7.206, 15.411], [4.547, 1.225, 10.905], [6.806, 7.455, 6.65], [1.114, 6.364, 7.544], [6.284, 1.548, 9.029], [2.072, 2.208, 9.132], [2.573, 7.153, 5.514], [4.028, 4.717, 9.136], [5.128, 5.672, 8.483], [6.233, 5.344, 12.768], [10.092, 7.917, 9.773], [6.64, 1.864, 7.464], [7.368, 5.939, 6.394], [0.059, 3.974, 9.823], [3.892, 2.03, 14.628], [0.169, 5.007, 12.18], [8.167, 7.719, 14.071], [9.496, 8.738, 6.722], [3.752, 9.564, 6.066], [1.523, 3.654, 7.022], [4.796, 2.707, 11.618], [0.526, 2.426, 9.676], [4.358, 3.919, 10.57], [0.493, 5.216, 5.326], [7.987, 3.808, 13.9], [6.892, 3.44, 7.186], [3.611, 0.428, 14.612], [9.544, 8.254, 8.283], [1.056, 6.641, 5.952], [9.664, 6.426, 10.211], [9.459, 9.027, 10.757], [0.296, 1.787, 11.112], [3.296, 7.754, 7.931], [2.926, 1.389, 6.805], [8.011, 1.134, 7.066], [2.872, 10.48, 17.327], [7.269, 4.1, 12.504], [10.473, 7.84, 5.769], [5.292, 7.533, 6.034], [9.605, 1.288, 7.038], [10.063, 10.273, 6.656], [5.344, 0.44, 9.726], [0.107, 3.94, 6.318], [7.954, 8.522, 6.179], [10.096, 2.412, 5.93], [5.971, 6.857, 12.233], [0.79, 7.668, 18.933], [7.515, 5.192, 17.447], [1.904, 4.093, 22.857], [8.624, 0.592, 24.239], [7.126, 9.351, 19.234], [4.622, 7.598, 22.663], [3.377, 0.595, 24.248], [6.038, 2.344, 23.138], [5.663, 0.264, 18.42], [2.157, 9.259, 18.778], [4.7, 0.644, 20.486], [9.874, 4.097, 22.652], [3.289, 7.674, 18.221], [9.873, 0.595, 22.656], [4.673, 2.348, 24.615], [0.686, 9.397, 21.017], [4.623, 0.598, 22.66], [0.79, 5.845, 23.138], [0.238, 4.572, 14.825], [8.909, 6.568, 19.467], [1.305, 6.329, 16.589], [9.872, 7.596, 22.653], [1.903, 7.596, 22.858], [8.319, 4.427, 11.311], [9.921, 2.347, 24.612], [7.481, 9.346, 24.662], [7.48, 5.84, 24.667], [2.281, 5.08, 15.42], [6.038, 9.345, 23.14], [8.698, 9.166, 20.502], [3.267, 4.87, 17.248], [2.23, 2.345, 24.674], [10.108, 7.664, 20.584], [9.934, 0.445, 20.466], [0.465, 5.859, 21.081], [2.231, 9.345, 24.673], [6.006, 9.671, 20.914], [3.375, 7.595, 24.25], [7.152, 0.594, 22.847], [4.623, 4.102, 22.663], [1.903, 0.595, 22.86], [3.73, 2.318, 19.586], [0.79, 2.344, 23.142], [0.436, 0.117, 18.673], [7.113, 5.683, 19.465], [2.74, 2.972, 15.33], [9.922, 9.341, 24.613], [8.626, 7.591, 24.239], [10.152, 4.148, 20.327], [7.479, 2.342, 24.661], [4.628, 0.043, 16.55], [2.099, 5.987, 18.532], [0.789, 9.344, 23.141], [9.512, 0.116, 17.235], [7.153, 4.095, 22.848], [6.419, 7.532, 18.848], [8.539, 1.72, 16.639], [3.153, 10.003, 20.221], [7.149, 7.592, 22.855], [3.375, 4.094, 24.249], [9.922, 5.842, 24.61], [8.626, 4.092, 24.237], [5.936, 5.602, 21.072], [0.288, 2.294, 20.873], [4.672, 5.845, 24.624], [8.433, 0.804, 19.137], [2.23, 5.845, 24.669], [4.54, 4.104, 20.523], [10.318, 0.687, 15.111], [5.767, 2.358, 21.025], [4.674, 9.347, 24.619], [6.036, 5.842, 23.146], [3.897, 6.146, 14.988], [3.194, 8.282, 14.126], [0.492, 4.612, 18.611], [2.97, 5.151, 20.105], [4.936, 8.788, 15.843], [9.46, 6.732, 13.837], [9.445, 6.62, 16.953], [5.382, 6.557, 16.771], [8.264, 3.934, 19.842], [7.015, 2.674, 18.02], [2.934, 2.665, 17.686], [5.525, 4.468, 18.816], [0.073, 8.972, 16.137], [6.374, 2.859, 11.926], [0.54, 0.058, 12.004], [9.269, 2.371, 14.468], [7.345, 9.65, 10.462], [8.27, 9.137, 17.524]]}, "structure_after_r2SCAN": {"cell_angstrom": [10.5, 10.5, 30.0], "elements": "Si Si O O Si O Si O Si Si O O O O O O Si O O Si O O Si O O O O O Si O O O O Si O O Si Si O O Si O Si Si O O Si Si O O O O O O Si O O O O O O O Si O O Si O Si Si O O Si O O O Hf Hf O Hf Hf O Hf Hf O O O O O O Hf O O O O O O O O O Hf Hf O O O Hf Hf O O O Hf O O O O Hf O Hf O O Hf Hf O Hf Hf Hf Hf O O O O O Hf O Hf O O O O O Hf O O O Hf O Ac O O O O Ac Ac O Ac Hg O O O Hg Hg Hg O", "tags": "101011110001111000100001101100000001100111100011101010011100011000010001112212221112122122111221222121121112122221211122121121211122221121211122111111111111111111", "positions_angstrom": [[9.867, 4.996, 10.834], [3.743, 7.962, 6.366], [1.907, 6.343, 13.756], [6.683, 7.696, 8.261], [0.444, 5.666, 13.594], [1.268, 7.905, 9.672], [10.554, 9.68, 14.592], [2.738, 5.643, 9.444], [7.82, 4.75, 7.419], [2.595, 2.684, 7.696], [5.491, 1.182, 6.533], [4.237, 2.653, 13.098], [5.447, 2.01, 15.724], [1.126, 9.318, 13.411], [7.524, 7.668, 12.723], [7.615, 5.301, 8.938], [2.109, 6.927, 8.676], [10.08, 1.79, 8.532], [6.279, 6.85, 10.633], [6.416, 6.373, 9.146], [4.412, 10.348, 8.495], [3.906, 3.559, 8.015], [4.159, 0.345, 6.958], [9.065, 9.245, 14.099], [4.876, 7.664, 12.623], [9.396, 4.462, 7.256], [7.771, 7.278, 15.402], [4.586, 1.218, 10.902], [6.806, 7.455, 6.65], [1.114, 6.364, 7.544], [6.284, 1.548, 9.029], [2.072, 2.208, 9.132], [2.573, 7.153, 5.514], [4.028, 4.717, 9.136], [5.128, 5.672, 8.483], [6.327, 5.318, 12.733], [10.113, 7.963, 9.774], [6.64, 1.864, 7.464], [7.368, 5.939, 6.394], [0.104, 4.028, 9.761], [4.17, 2.033, 14.63], [0.328, 5.048, 12.122], [8.454, 7.72, 14.037], [9.496, 8.738, 6.722], [3.752, 9.564, 6.066], [1.523, 3.654, 7.022], [4.882, 2.707, 11.577], [0.526, 2.466, 9.654], [4.388, 3.916, 10.561], [0.493, 5.216, 5.326], [8.039, 3.764, 13.873], [6.892, 3.44, 7.186], [3.854, 0.442, 14.684], [9.544, 8.254, 8.283], [1.056, 6.641, 5.952], [9.679, 6.479, 10.238], [9.506, 9.108, 10.727], [0.257, 1.861, 11.102], [3.296, 7.754, 7.931], [2.926, 1.389, 6.805], [8.011, 1.134, 7.066], [3.275, 10.677, 17.476], [7.358, 4.08, 12.461], [10.473, 7.84, 5.769], [5.292, 7.533, 6.034], [9.605, 1.288, 7.038], [10.063, 10.273, 6.656], [5.377, 0.41, 9.721], [0.107, 3.94, 6.318], [7.954, 8.522, 6.179], [10.096, 2.412, 5.93], [6.179, 6.864, 12.254], [1.074, 7.821, 18.895], [7.884, 5.334, 17.511], [2.256, 4.267, 22.857], [8.976, 0.766, 24.239], [7.512, 9.485, 19.224], [4.974, 7.771, 22.664], [3.729, 0.768, 24.249], [6.39, 2.517, 23.138], [6.056, 0.367, 18.415], [2.483, 9.414, 18.893], [5.097, 0.761, 20.484], [10.227, 4.27, 22.653], [3.561, 7.786, 18.33], [10.226, 0.769, 22.657], [5.025, 2.521, 24.615], [1.078, 9.55, 20.974], [4.975, 0.772, 22.661], [1.143, 6.018, 23.139], [0.52, 4.542, 14.762], [9.23, 6.733, 19.524], [1.687, 6.414, 16.58], [10.224, 7.769, 22.654], [2.255, 7.77, 22.859], [8.444, 4.426, 11.32], [10.273, 2.52, 24.613], [7.833, 9.519, 24.663], [7.833, 6.014, 24.668], [2.513, 5.068, 15.38], [6.39, 9.518, 23.141], [9.071, 9.345, 20.521], [3.417, 4.856, 17.302], [2.583, 2.518, 24.674], [10.45, 7.831, 20.589], [10.299, 0.612, 20.452], [0.848, 6.039, 21.077], [2.584, 9.518, 24.673], [6.397, 9.821, 20.923], [3.728, 7.768, 24.25], [7.505, 0.768, 22.847], [4.975, 4.275, 22.663], [2.255, 0.768, 22.86], [4.181, 2.463, 19.495], [1.142, 2.518, 23.142], [0.814, 0.279, 18.654], [7.455, 5.854, 19.501], [3.033, 2.963, 15.406], [10.274, 9.514, 24.613], [8.979, 7.764, 24.24], [10.464, 4.319, 20.382], [7.832, 2.515, 24.662], [4.993, 0.113, 16.563], [2.362, 6.11, 18.605], [1.142, 9.517, 23.142], [9.917, 0.256, 17.188], [7.505, 4.268, 22.848], [6.783, 7.684, 18.81], [8.933, 1.865, 16.654], [3.543, 10.147, 20.3], [7.502, 7.766, 22.855], [3.728, 4.268, 24.25], [10.274, 6.015, 24.61], [8.978, 4.265, 24.238], [6.239, 5.785, 21.076], [0.634, 2.469, 20.87], [5.025, 6.019, 24.625], [8.811, 0.952, 19.137], [2.582, 6.018, 24.67], [4.9, 4.273, 20.521], [10.536, 0.766, 14.992], [6.117, 2.529, 20.993], [5.027, 9.52, 24.619], [6.388, 6.016, 23.146], [4.15, 6.097, 15.025], [3.374, 8.344, 14.209], [0.72, 4.82, 18.631], [3.268, 5.208, 20.107], [5.192, 8.841, 15.915], [9.78, 6.76, 13.898], [9.781, 6.8, 16.983], [5.73, 6.587, 16.754], [8.575, 4.098, 19.929], [7.386, 2.771, 18.119], [3.339, 2.658, 17.619], [5.856, 4.673, 18.793], [0.434, 9.09, 16.047], [6.471, 2.86, 11.83], [0.68, 0.147, 11.946], [9.388, 2.38, 14.379], [7.383, 9.642, 10.444], [8.697, 9.276, 17.538]]}, "run_times": ["melt and quench of 2 cells with the learned potential PET-MAD, 64 runs (162 atoms): 2,187 to 12,971 s each on 4 vCPUs (AMD EPYC, Intel Xeon).", "r²SCAN relaxation, 117 runs (162 atoms): 395 to 4,771 s each on 16 vCPUs (AMD EPYC, Intel Xeon).", "HSE06 single point (162 atoms): 1,364 s on 16 vCPUs (AMD EPYC)."]}